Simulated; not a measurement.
{"formula": "MnGaSn2S5", "space_group": "Cmc2_1", "property": "Bader charges", "method": {"name": "r²SCAN+rVV10, with Bader's analysis of the density", "program": "our DFT code", "known_error": "In our tests on over 100 crystals, our DFT code's and VASP's mean charges of an element differed by 0.01 e in the median, and by about 0.3 e at most, in perchlorates, where our DFT code's match a calculation with all the electrons."}, "notes": ["Sites are numbered by element in the order of the structure's list, and are given only where an element's atoms differ by 0.05 e or more.", "A Bader charge is not an oxidation state: in a salt it's usually smaller, and in an alloy it also counts how the atoms share the space.", "Our own script averages the atoms' charges, and gives any maximum of the density on a bond between two like atoms of a non-metal or metalloid to those atoms.", "Electrons between the atoms, as in an electride, count as an atom's unless the density has a maximum there.", "The values leave out spin–orbit coupling.", "The remaining notes are on the crystal's structure and ground state.", "r²SCAN+rVV10 can give a metal moments that are too large, or that the real one lacks, and can choose the wrong order."], "caution": "The crystal's structure or ground state is in some doubt; see the notes after the results.", "structure": {"cell": {"a": 3.63, "b": 18.105, "c": 11.923}, "sites": [["Mn", "4a", 0, 0.2173, 0], ["Ga", "4a", 0, 0.4354, 0.4326], ["Sn", "4a", 0, 0.104, 0.2711], ["Sn", "4a", 0, 0.1324, 0.6335], ["S", "4a", 0, 0.0399, 0.0417], ["S", "4a", 0, 0.2836, 0.6326], ["S", "4a", 0, 0.3142, 0.3744], ["S", "4a", 0, 0.3535, 0.9789], ["S", "4a", 0, 0.4983, 0.2689]], "relaxed_in": "r²SCAN+rVV10", "starting_structure": "a calculated one from the Alexandria database"}, "values": {"mean_charges_e": {"Mn": 1.3, "Ga": 1.31, "Sn": 1.11, "S": -0.96}, "charges_of_unlike_sites_e": {"S1": -0.96, "S2": -0.95, "S3": -0.92, "S4": -1.03, "S5": -0.96}, "mean_basin_volumes_Å3": {"Mn": 11.0, "Ga": 11.9, "Sn": 22.5, "S": 25.6}}, "ground_state": {"method": "r²SCAN+rVV10", "program": "our DFT code", "energy_above_hull_meV_per_atom": 59, "magnetic_order": "antiferromagnetic"}, "notes_on_the_results": {"notes": ["The remaining notes are on the crystal's structure and ground state.", "The ground state's bands, in r²SCAN+rVV10, touch or overlap only slightly, and that functional can close a real gap."]}, "run_times": {"this_property": ["Our DFT code, r²SCAN+rVV10 single point with Bader charges (36 atoms, 120 k-points, spin-polarised): 3.4 min on 16 vCPUs (AMD EPYC)."]}}